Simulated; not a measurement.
{"formula": "Ru2HfIn", "space_group": "P4/mmm", "property": "Mössbauer parameters", "of": {"nucleus": "99Ru"}, "method": {"name": "r²SCAN", "program": "dft", "known_error": "In our tests its isomer shifts missed 11 measured ones by 0.06 mm/s on average, of a range of 1.9."}, "notes": ["The parameters are for atoms at rest. Velocities are for the γ ray of 89.4 keV. The coupling is eQVzz, for the excited level's tabulated quadrupole moment Q of +231 mb (Stone, IAEA, INDC(NDS)-0833, 2021).", "The isomer shift is against Ru metal, from the density at the nucleus by a straight line that is fitted to the measured shifts of 11 sites. Four of those are complex ions, which we calculated in salts of our own choice. We haven't compared this nucleus's calculated couplings with measured ones.", "Spin–orbit coupling is left out, which can move the gradients at and beside Hf and In. In our tests it moved some heavy elements' by next to nothing, and Bi's in Bi₂Se₃ by over half."], "values": {"sites": {"Ru": {"isomer_shift_mm_per_s": -0.44, "quadrupole_coupling_mm_per_s": -0.23, "Vzz_1e21_V_per_m2": -2.99, "asymmetry": 0, "Vzz_axis": "along c"}}}, "structure": {"cell": {"a": 3.23, "c": 6.375}, "sites": [["Ru", "2g", 0, 0, 0.2469], ["Hf", "1c", 0.5, 0.5, 0], ["In", "1d", 0.5, 0.5, 0.5]], "relaxed_in": "r²SCAN", "starting_structure": "a calculated one from the Alexandria database"}, "ground_state": {"method": "r²SCAN", "program": "dft", "energy_above_hull_meV_per_atom": 37, "magnetic_order": "none"}, "notes_on_the_results": {"notes": ["By Löwdin's projections, Ru's d orbitals hold 7.53 electrons, and dxy + dx²−y² − (dxz + dyz)/2 − dz² is −0.05, with z along the axis of Vzz. These counts move charge from anions to cations, so they compare only between sites with like neighbours, and to about 0.03 electron. A positive imbalance makes Vzz more positive, but uneven p orbitals, which aren't counted, often outweigh it."]}, "run_times": {"this_property": ["r²SCAN single point with electric field gradients (4 atoms, 15,000 k-points): 25 s on 16 vCPUs (Intel Xeon).", "r²SCAN single point with electric field gradients (4 atoms, 5,832 k-points): 44 s on 4 vCPUs (Intel Xeon).", "r²SCAN single point (4 atoms, 3,150 k-points): 31 s on 4 vCPUs (Intel Xeon).", "Together these used 12 vCPU-minutes."]}}